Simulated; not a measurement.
{"defect": "interstitial O", "place": "1.8 Å from the electrode's outer plane at interface 2", "stack": "amorphous Al₂O₃ between TaN(001) electrodes", "series": ["Interstitial O, in a stack of amorphous Al₂O₃ between TaN(001) electrodes, by its depth", "Interstitial O at the interface, for amorphous Al₂O₃ between electrodes, by the electrode", "Interstitials at interface 2, in a stack of amorphous Al₂O₃ between TaN(001) electrodes, by the element"], "model": "The clean cell has 315 atoms and an area of 126 Å², with sides of 11.2 and 11.2 Å. It repeats the electrode and the oxide with no vacuum, so it's a shorted capacitor with two interfaces, whose outer planes of metal are 17.7 Å apart. The electrode is 5 atomic planes of stoichiometric rock-salt TaN(001). It has r²SCAN's lattice. The oxide has its exact formula, with no further oxygen for the electrode. So thin a glass lies partly in layers along the electrodes. The learned potential PET-MAD melted the oxide and cooled it over 19 ps to its bulk's density, with springs that kept the electrode whole and the layers from mixing. r²SCAN took one of 2 such stacks, in which less space charge was frozen than in the lowest, tried 14 local disturbances on it (none of the last round lowered it by over 0.06 eV), and relaxed its atoms and period. It is one model, and a real interface has many structures. A barrier comes from a straight line through the oxide's inner potentials, extended towards the metal, though in a glass they can bend. ", "method": "Plane-wave PAW DFT, with waves that fade out about a cutoff of 510 eV and end at 561, a shifted 2×2×1 k-mesh and 0.2 eV of Gaussian smearing, extrapolated to none. The meta-GGA r²SCAN relaxed all the atoms. The screened hybrid HSE06, the meta-GGA LAK and the GGA PBEsol are single points on its structures. Each functional's last run had a search for lower electronic states, and a free spin unless a note says otherwise. A hybrid gives the oxide the widest gap of these, and is the least suited to the metal. The learned potential PET-MAD tried it in 14 voids of this region, and relaxed 30 more starts around the best. r²SCAN relaxed 3 of the resulting forms. Before r²SCAN's lowest form was chosen, another learned potential relaxed 64 distortions of the best so far, and r²SCAN relaxed 3 of the new forms that it gave. The lattice is the clean stack's. Every formation energy includes r²SCAN's step to a 4×4×1 mesh, which is −0.04 eV. The oxide's band edges are its bulk's in the same functional, lined up by the potential at its inner atoms. A glass's lie in the tails of its bands. The cell is neutral, so any charge on the defect comes from the electrodes, whose Fermi level sets it. Every value is for this cell's 8.0 × 10¹³ defects per cm², with no correction to a lone defect. Inside the oxide that density favours smaller charges, lowers a positive defect's levels and raises a negative one's. No value has vibrations or temperature.", "known_errors": "Against 10 measured barriers for electrons, in stacks with stoichiometric interfaces, HSE06 was 1.34 eV off on average (42% of their size), mostly too low. That failed our check, as it did no better between like cases than predicting no change. Against 8 measured barriers for electrons, in stacks with oxidised interfaces, HSE06 was 0.80 eV off on average (25% of their size), mostly too low. That failed our check, as it did no better between like cases than predicting no change. A defect's shift of the barrier had the measured sign in 9 of 9 cases in HSE06, as a median over sites, though 7 of those medians were under 0.1 eV. No formation energy or size of a shift was checked. Where this model's barriers differ from a real gate's, a defect inside the oxide can take another charge there, and its energy differs by about its charge times that. In r²SCAN, doubling the cell's area (at one k-point) lowered the formation energies of charged defects inside the oxide by 0.07 to 0.21 eV in HfO₂ (four cases, averaging 3.5% of their mean size) and by 0.4 to 0.5 eV in SiO₂ (three, 23%). It moved two in amorphous Al₂O₃ by −0.1 and +0.7 eV, the second of which had rebuilt the small cell's glass, and two at an interface by up to 0.06 eV. A harder search, from other random starts, agreed within 0.02 eV in 22 of 23 sampled cases, and lowered one O vacancy in a glass by 1.4 eV (23%). Both used only PET-MAD. Further starts from another learned potential lowered 5 of 50 cases by over 0.1 eV, by a median of 0.4 eV (19%) and up to 4.8, and the method says whether this case had those. No search annealed, so a lower form can still be missed, above all in a glass.", "notes": ["The barrier's shift is this form's, and not the defect's in general. In r²SCAN another form is 0.08 eV higher, and at this cell's density shifts it by +0.27 eV instead of +0.05.", "The clean oxide has filled states of its own in its gap, 1.7 eV under the Fermi level in r²SCAN.", "In LAK the program warned that some Bader basins are unstable, as they can be in a metal, so those atoms' charges are less sure."], "conventions": "A formation energy exchanges atoms with O₂ molecules. Edges and peaks count from the Fermi level, and the near atoms' places from the defect, with z rising through the oxide from interface 1 to 2. The barrier runs from the Fermi level to the oxide's conduction edge. The bands' shift fades towards a far electrode because the two are shorted. The barrier's shift follows that of the bands back to the nearer interface, and a positive one raises the electrode's effective work function. A peak is one in the density of Kohn–Sham states on the oxide's atoms near the defect, between −5 and +2.8 eV, and isn't a charge transition level. An orbital of both spins that lay wholly on those atoms would count as two states.", "formation_energy_eV": {"HSE06": -5.32, "LAK": -5.51, "r²SCAN": -5.56, "PBEsol": -5.2}, "shift_of_that_barrier_eV": {"HSE06": 0.05, "LAK": 0.05, "r²SCAN": 0.05, "PBEsol": 0.04}, "agreement_of_the_functionals": {"formation_energy": "the same sign in all, with a spread of 0.36 eV, or 7% of its mean size", "shift_of_the_barrier": "the same sign in all, with a spread of 0.01 eV"}, "relaxed_structure": {"r²SCAN": {"bonds_angstrom": {"O316": {"Al315": 1.7, "Al158": 1.82, "Ta21": 2.07}}, "broken_bonds_angstrom": {"O176–Al288": 2.67}, "largest_move_of_a_host_atom_angstrom": {"within 5 Å": 0.33, "beyond": 0.16}, "near_atoms_angstrom": {"O316": [0.0, 0.0, 0.0], "Al315": [0.82, 1.24, -0.83], "Al158": [0.08, -1.81, -0.14], "Ta21": [-0.05, 0.36, 2.04], "O236": [0.7, -1.8, -1.79], "N17": [0.35, -1.92, 1.77], "O296": [-1.65, -2.33, -0.15], "O166": [2.05, 0.57, -1.92], "O197": [-2.35, 0.02, -1.65], "O311": [-0.38, 2.28, -1.72], "N18": [-2.19, -0.16, 1.9], "N9": [2.15, 0.77, 1.82], "N10": [-0.41, 2.42, 1.76], "O299": [2.78, -1.41, -0.15], "O220": [1.57, 2.75, -0.21], "Al202": [-2.17, 1.88, -1.83], "Al231": [2.51, -1.28, -1.98]}}}, "other_minima_without_the_electronic_search": {"r²SCAN": [{"eV_higher": 0.08, "bonded_to": "two Al and one Ta"}, {"eV_higher": 0.17, "bonded_to": "three Al and one Ta"}, {"eV_higher": 0.62, "bonded_to": "two Al and one Ta"}]}, "electrons": {"HSE06": {"oxide_edges_nearest_the_defect_in_the_clean_stack_eV": {"valence": -4.52}, "those_edges_as_the_layer_of_defects_shifts_them_eV": {"valence": -4.46, "conduction": 0.98}, "peaks_that_it_adds_in_that_gap": "none found", "bader_electrons_gained_by_the_electrode": -0.45, "bader_charges": {"O316": -1.62, "Al315": 2.56, "Al158": 2.57, "Ta21": 2.11}, "their_changes_from_the_clean_stack": {"Al315": 1.04, "Al158": 0.09, "Ta21": 0.52}, "spin_on_the_near_atoms_muB": 0.0, "shift_of_the_oxide's_bands_eV_by_distance_from_that_interface": {"4 Å": 0.06, "7 Å": 0.05, "9 Å": 0.03, "11 Å": 0.04, "14 Å": 0.04}}, "LAK": {"oxide_edges_nearest_the_defect_in_the_clean_stack_eV": {"valence": -3.87}, "those_edges_as_the_layer_of_defects_shifts_them_eV": {"valence": -3.82}, "peaks_that_it_adds_in_that_gap": "none found", "bader_electrons_gained_by_the_electrode": -0.42, "bader_charges": {"O316": -1.63, "Al315": 2.58, "Al158": 2.59, "Ta21": 2.18}, "their_changes_from_the_clean_stack": {"Al315": 1.13, "Al158": 0.08, "Ta21": 0.5}, "spin_on_the_near_atoms_muB": 0.0, "shift_of_the_oxide's_bands_eV_by_distance_from_that_interface": {"4 Å": 0.05, "7 Å": 0.04, "9 Å": 0.03, "11 Å": 0.04, "14 Å": 0.04}}, "r²SCAN": {"oxide_edges_nearest_the_defect_in_the_clean_stack_eV": {"valence": -3.72}, "those_edges_as_the_layer_of_defects_shifts_them_eV": {"valence": -3.66, "conduction": 0.71}, "peaks_that_it_adds_in_that_gap": "none found", "bader_electrons_gained_by_the_electrode": -0.46, "bader_charges": {"O316": -1.61, "Al315": 2.57, "Al158": 2.58, "Ta21": 2.07}, "their_changes_from_the_clean_stack": {"Al315": 1.05, "Al158": 0.09, "Ta21": 0.52}, "spin_on_the_near_atoms_muB": 0.0, "shift_of_the_oxide's_bands_eV_by_distance_from_that_interface": {"4 Å": 0.06, "7 Å": 0.05, "9 Å": 0.03, "11 Å": 0.04, "14 Å": 0.04}}, "PBEsol": {"oxide_edges_nearest_the_defect_in_the_clean_stack_eV": {"valence": -3.31, "conduction": 0.3}, "those_edges_as_the_layer_of_defects_shifts_them_eV": {"valence": -3.27, "conduction": 0.35}, "peaks_that_it_adds_in_that_gap": "none found", "bader_electrons_gained_by_the_electrode": -0.49, "bader_charges": {"O316": -1.57, "Al315": 2.51, "Al158": 2.53, "Ta21": 1.95}, "their_changes_from_the_clean_stack": {"Al315": 0.95, "Al158": 0.12, "Ta21": 0.53}, "spin_on_the_near_atoms_muB": 0.0, "shift_of_the_oxide's_bands_eV_by_distance_from_that_interface": {"4 Å": 0.05, "7 Å": 0.04, "9 Å": 0.03, "11 Å": 0.03, "14 Å": 0.03}}}, "run_times": ["survey of an interstitial's places with the learned potential PET-MAD (316 atoms): 180 s on 16 vCPUs (Intel Xeon).", "search of the defect's forms with the learned potential PET-MAD (316 atoms): 685 s on 16 vCPUs (AMD EPYC).", "relaxation with r²SCAN, 7 runs (315 to 316 atoms): 122 to 1,400 s each on 16 vCPUs (AMD EPYC, AMD EPYC 9R45, Intel Xeon).", "single point with r²SCAN, 4 runs (315 to 316 atoms): 349 to 1,639 s each on 32 vCPUs (AMD EPYC, AMD EPYC 9755, Intel Xeon).", "relaxations with a learned potential, and not DFT (316 atoms): 16 s on one shared H100.", "single point with HSE06 (315 atoms): 207 s on one H200.", "single point with HSE06 (316 atoms): 236 s on one H100.", "single point with LAK, 2 runs (315 to 316 atoms): 772 to 1,120 s each on 32 vCPUs (AMD EPYC, Intel Xeon).", "single point with PBEsol, 2 runs (315 to 316 atoms): 414 to 1,700 s each on 32 vCPUs (AMD EPYC, Intel Xeon)."]}